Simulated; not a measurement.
{"formula": "Cs2LiLaI6", "space_group": "P-3m1", "property": "electric field gradients and quadrupole couplings", "method": {"name": "r²SCAN+rVV10", "program": "dft", "known_error": "In our tests on 74 crystals, 83 quadrupole couplings of various elements lay typically 10% from the measured ones, and within 25% four times in five, though small ones can be far off."}, "notes": ["The gradients are for atoms at rest. Vzz is the tensor's principal value of largest size. A coupling is the size of eQVzz/h, for the isotope's tabulated quadrupole moment Q (Stone, IAEA, INDC(NDS)-0833, 2021).", "Spin–orbit coupling is left out, which can move the gradients at and beside I. In our tests it moved some heavy elements' by next to nothing, and Bi's in Bi₂Se₃ by over half.", "The remaining notes are on the crystal's structure and ground state.", "The gap of a halide in r²SCAN+rVV10 is typically 25 to 35% too narrow, by our tests.", "With spin–orbit coupling a gap in r²SCAN+rVV10 is usually too narrow, so it needn't be nearer the real one than the gap without."], "structure": {"cell": {"a": 8.365, "c": 7.212}, "sites": [["Cs", "2d", "1/3", "2/3", 0.2494], ["Li", "1a", 0, 0, 0], ["La", "1b", 0, 0, 0.5], ["I", "6i", 0.1715, 0.8285, 0.7642]], "relaxed_in": "r²SCAN+rVV10", "starting_structure": "a calculated one from the Alexandria database"}, "values": {"sites": {"Cs": {"Vzz_1e21_V_per_m2": 1.43, "asymmetry": 0.0, "isotope": "133Cs", "quadrupole_coupling_size_MHz": 0.119, "highest_NQR_line_MHz": 0.025}, "Li": {"Vzz_1e21_V_per_m2": 0.031, "asymmetry": 0.0, "isotope": "7Li", "quadrupole_coupling_size_MHz": 0.03, "highest_NQR_line_MHz": 0.015}, "La": {"Vzz_1e21_V_per_m2": -3.29, "asymmetry": 0.0, "isotope": "139La", "quadrupole_coupling_size_MHz": 16.4, "highest_NQR_line_MHz": 3.51}, "I": {"Vzz_1e21_V_per_m2": -5.46, "asymmetry": 0.63, "Vzz_axis": "at right angles to c", "isotope": "127I", "quadrupole_coupling_size_MHz": 90.8, "highest_NQR_line_MHz": 25.5}}}, "ground_state": {"method": "r²SCAN+rVV10", "program": "dft", "energy_above_hull_meV_per_atom": 13, "magnetic_order": "none"}, "notes_on_the_results": {"notes": ["By Löwdin's projections, I's p orbital along the axis of Vzz holds 1.82 electrons, and the two across it 1.78 each on average. These counts move charge from anions to cations, so they compare only between sites with like neighbours, and to about 0.03 electron. In our tests an imbalance of under 0.2 electron followed the gradient poorly."]}, "run_times": {"this_property": ["r²SCAN+rVV10 single point with electric field gradients (10 atoms, 5×5×5 k-mesh): 46 s on 4 vCPUs (Intel Xeon).", "r²SCAN+rVV10 single point (10 atoms, 5×5×5 k-mesh): 57 s on 4 vCPUs (Intel Xeon).", "Together these used 6.9 vCPU-minutes."]}}